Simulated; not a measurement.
{"material": "amorphous B₀.₉Y₀.₁O₁.₅ on InSb", "family": "amorphous insulators on silicon, germanium and other cubic channels", "design": {"channel": "InSb", "host": "B", "guest": "Y", "share": 0.1, "nitrogen": 0}, "what": "one cell of amorphous B₀.₉Y₀.₁O₁.₅", "formula": "Y5B45O75", "method": "Quenched from the melt with the learned potential PET-MAD, which also gave the vibrations, and relaxed with its cell in r²SCAN (our DFT code). The gap with vibrations is from one snapshot, so its difference from the gap at rest is noisy. A gap is at Γ. It passes over one filled level for every 20 anions, and up to as many empty ones that are spread over fewer than ten atoms. The optical permittivity is from r²SCAN in VASP.", "check_against_measurements": {"summary": "This method failed its check, against internal photoemission from one group on 12 channels and photoemission from seven groups on silicon. Between channels, a change in the insulator's conduction edge over the channel's valence edge was 0.68 eV off (root mean square), where 0.5 was allowed and predicting no change gives 0.70. A change of insulator was 0.69 eV off for electrons, against 0.64, and 0.87 for holes, against 0.92. Without silica, both were about twice as far off as predicting no change. Against internal photoemission, the conduction edges of insulators other than silica lay 0.5 eV too low on silicon, on average, and 0.5 eV too high on germanium. Barriers for holes were 0.7 eV too high on average, and Al₂O₃'s and HfO₂'s on silicon 0.9 to 2.3 eV too high. Nine of the alloy channels weren't compared, SiGe among them. The channel's gap, which the barrier for electrons subtracts, is unchecked, as are the density, the permittivity and the bonds.", "properties": {}}, "caveats": ["By our own rule, a cell is partly crystallised if its cations' strongest Bragg peak is over half a perfect crystal's. Glassy ones have 0.15 to 0.4 of it, and some lie between.", "The hybrid's gaps of these glasses can miss those of real films by about 2 eV either way. Silica's is 9.9 eV against a measured 8.9 (Afanas'ev and Stesmans, 2000)."], "quench_ps": 13.8, "partly_crystallised": false, "density_g_cm3": 1.88, "optical_permittivity_zz": 2.031, "gap_ev": {"r2scan": 5.823, "hse06": 6.851, "dielectric_dependent_pbe0": 9.99, "dielectric_dependent_pbe0_with_vibrations": 9.737}, "cations": {"B": {"anions_around": 2.978, "median_bond_angstrom": 1.369}, "Y": {"anions_around": 6.4, "median_bond_angstrom": 2.339}}, "largest_force_left_ev_angstrom": 0.03, "structure_from_learned_potential": {"lattice_angstrom": [[12.439, 0.0, 0.0], [0.0, 12.439, 0.0], [0.0, 0.0, 12.439]], "sites_fractional": [["O", 0.354, 0.0629, 0.3214], ["O", 0.3632, 0.5254, 0.0514], ["O", 0.9086, 0.2115, 0.6357], ["O", 0.5763, 0.64, 0.1343], ["B", 0.277, 0.4614, 0.4592], ["B", 0.9355, 0.8906, 0.456], ["B", 0.8352, 0.1737, 0.7042], ["B", 0.6206, 0.7158, 0.526], ["O", 0.7186, 0.663, 0.5229], ["O", 0.7644, 0.6024, 0.1151], ["B", 0.1405, 0.2613, 0.2261], ["B", 0.6546, 0.5692, 0.5215], ["Y", 0.421, 0.701, 0.1164], ["O", 0.9502, 0.5702, 0.0926], ["O", 0.1716, 0.2718, 0.9712], ["O", 0.6462, 0.241, 0.9075], ["O", 0.9077, 0.7215, 0.7081], ["B", 0.8554, 0.6046, 0.0525], ["B", 0.3763, 0.1338, 0.3977], ["B", 0.1127, 0.9486, 0.4127], ["O", 0.6594, 0.6625, 0.9661], ["B", 0.7513, 0.6761, 0.9074], ["B", 0.5594, 0.2833, 0.8583], ["B", 0.1247, 0.7372, 0.0986], ["O", 0.9791, 0.3084, 0.8467], ["B", 0.4606, 0.9249, 0.9683], ["B", 0.7483, 0.2376, 0.8657], ["B", 0.6481, 0.9491, 0.0298], ["O", 0.2445, 0.5266, 0.7146], ["O", 0.2182, 0.7954, 0.1206], ["O", 0.0984, 0.903, 0.6967], ["O", 0.4627, 0.2322, 0.849], ["O", 0.9619, 0.8924, 0.5628], ["B", 0.7802, 0.9738, 0.7386], ["O", 0.3451, 0.5367, 0.4155], ["Y", 0.6313, 0.3291, 0.6212], ["O", 0.2312, 0.9578, 0.8221], ["O", 0.8342, 0.0698, 0.7379], ["B", 0.4321, 0.2192, 0.5094], ["Y", 0.0919, 0.4344, 0.8224], ["O", 0.5676, 0.9564, 0.9582], ["O", 0.2989, 0.3999, 0.9204], ["O", 0.1858, 0.9689, 0.3355], ["B", 0.5758, 0.0061, 0.6963], ["B", 0.3717, 0.4781, 0.948], ["B", 0.1271, 0.6632, 0.5646], ["B", 0.0972, 0.222, 0.0393], ["O", 0.5492, 0.1041, 0.7426], ["B", 0.0622, 0.922, 0.5962], ["O", 0.6274, 0.9367, 0.1383], ["O", 0.5725, 0.3807, 0.805], ["O", 0.87, 0.2158, 0.4496], ["O", 0.7529, 0.9576, 0.9942], ["O", 0.6754, 0.9639, 0.7074], ["O", 0.3311, 0.1552, 0.5018], ["O", 0.4981, 0.9504, 0.644], ["O", 0.4286, 0.7737, 0.6346], ["O", 0.1849, 0.4259, 0.4122], ["B", 0.455, 0.1412, 0.7862], ["O", 0.2894, 0.9618, 0.1789], ["B", 0.347, 0.5722, 0.3078], ["B", 0.0295, 0.9014, 0.0646], ["B", 0.1514, 0.986, 0.7498], ["O", 0.4661, 0.1988, 0.4037], ["O", 0.323, 0.4869, 0.2375], ["O", 0.3901, 0.9957, 0.9207], ["O", 0.9395, 0.9516, 0.0307], ["B", 0.2448, 0.4342, 0.6599], ["O", 0.777, 0.0537, 0.4457], ["O", 0.5947, 0.8176, 0.547], ["O", 0.6887, 0.9445, 0.3173], ["O", 0.2727, 0.3652, 0.1058], ["O", 0.9984, 0.1988, 0.0058], ["O", 0.0282, 0.649, 0.5866], ["B", 0.1612, 0.3526, 0.3369], ["O", 0.3044, 0.4345, 0.5614], ["O", 0.6956, 0.2032, 0.5303], ["O", 0.017, 0.9043, 0.3814], ["B", 0.946, 0.219, 0.5293], ["B", 0.9711, 0.6361, 0.6895], ["O", 0.4691, 0.2723, 0.5907], ["O", 0.6753, 0.4678, 0.5328], ["B", 0.7753, 0.1608, 0.4735], ["O", 0.4525, 0.5085, 0.885], ["O", 0.0316, 0.7911, 0.0739], ["O", 0.5509, 0.6252, 0.5134], ["O", 0.1296, 0.1961, 0.1422], ["Y", 0.3826, 0.6142, 0.6017], ["B", 0.5036, 0.8445, 0.6094], ["B", 0.5004, 0.4685, 0.7912], ["O", 0.3692, 0.6705, 0.2792], ["B", 0.2749, 0.9995, 0.2808], ["B", 0.9397, 0.2459, 0.9223], ["B", 0.7102, 0.9409, 0.2113], ["B", 0.8297, 0.7759, 0.7602], ["O", 0.9919, 0.5507, 0.7468], ["O", 0.8491, 0.6438, 0.9483], ["O", 0.0512, 0.2271, 0.511], ["B", 0.8362, 0.9514, 0.0662], ["B", 0.2461, 0.3445, 0.0009], ["O", 0.7608, 0.2466, 0.7533], ["O", 0.1318, 0.6299, 0.0992], ["B", 0.21, 0.9063, 0.1271], ["O", 0.2104, 0.2528, 0.3155], ["O", 0.1932, 0.3438, 0.6915], ["O", 0.2209, 0.6796, 0.5352], ["O", 0.3542, 0.0974, 0.7678], ["O", 0.8152, 0.945, 0.1746], ["B", 0.6649, 0.634, 0.0751], ["B", 0.7659, 0.9593, 0.3953], ["O", 0.1265, 0.0875, 0.7276], ["O", 0.088, 0.3582, 0.2528], ["O", 0.8305, 0.221, 0.9326], ["B", 0.323, 0.0145, 0.8372], ["O", 0.1218, 0.9581, 0.0872], ["O", 0.1325, 0.969, 0.5202], ["B", 0.318, 0.4614, 0.1337], ["B", 0.0536, 0.5588, 0.0555], ["Y", 0.1834, 0.1884, 0.6084], ["O", 0.7452, 0.725, 0.8101], ["O", 0.8335, 0.8762, 0.4207], ["O", 0.8384, 0.8852, 0.7632], ["O", 0.0885, 0.4865, 0.9859], ["O", 0.4308, 0.8356, 0.0176], ["O", 0.4913, 0.5095, 0.6956]]}, "structure_after_r2scan": {"lattice_angstrom": [[11.802, 0.282, 0.054], [0.282, 12.576, 0.106], [0.054, 0.106, 12.687]], "sites_fractional": [["O", 0.3731, 0.1117, 0.301], ["O", 0.3791, 0.5135, 0.061], ["O", 0.8968, 0.2329, 0.6404], ["O", 0.5865, 0.6398, 0.1278], ["B", 0.2641, 0.4695, 0.4567], ["B", 0.9361, 0.9276, 0.4279], ["B", 0.8296, 0.1826, 0.7097], ["B", 0.6262, 0.697, 0.5464], ["O", 0.7287, 0.6398, 0.537], ["O", 0.7884, 0.6183, 0.111], ["B", 0.1345, 0.2755, 0.2403], ["B", 0.6588, 0.5521, 0.5289], ["Y", 0.4181, 0.6947, 0.1134], ["O", 0.9866, 0.5952, 0.0878], ["O", 0.1726, 0.2751, 0.9901], ["O", 0.6275, 0.2151, 0.9157], ["O", 0.9223, 0.7229, 0.7009], ["B", 0.8839, 0.6295, 0.0507], ["B", 0.382, 0.1701, 0.3875], ["B", 0.1161, 0.999, 0.3999], ["O", 0.6749, 0.6826, 0.9666], ["B", 0.7707, 0.702, 0.91], ["B", 0.5362, 0.2601, 0.8654], ["B", 0.1507, 0.7582, 0.0988], ["O", 0.9684, 0.3128, 0.8739], ["B", 0.4554, 0.9007, 0.9461], ["B", 0.7364, 0.2219, 0.8781], ["B", 0.6494, 0.9246, 0.0076], ["O", 0.2331, 0.5118, 0.714], ["O", 0.2366, 0.8144, 0.1431], ["O", 0.1062, 0.8834, 0.663], ["O", 0.4385, 0.2098, 0.8481], ["O", 0.9725, 0.8852, 0.5234], ["B", 0.7947, 0.9795, 0.7278], ["O", 0.3454, 0.5345, 0.4184], ["Y", 0.6196, 0.3266, 0.6363], ["O", 0.2233, 0.9341, 0.8024], ["O", 0.8399, 0.0769, 0.7311], ["B", 0.4244, 0.232, 0.5131], ["Y", 0.0847, 0.4301, 0.8276], ["O", 0.5698, 0.9217, 0.9331], ["O", 0.3196, 0.3844, 0.9383], ["O", 0.1936, 0.043, 0.3365], ["B", 0.5758, 0.991, 0.7041], ["B", 0.3801, 0.4717, 0.959], ["B", 0.1099, 0.6424, 0.5625], ["B", 0.0972, 0.2277, 0.0601], ["O", 0.541, 0.0895, 0.7425], ["B", 0.0724, 0.9146, 0.5652], ["O", 0.6228, 0.9115, 0.1133], ["O", 0.5488, 0.3602, 0.8218], ["O", 0.868, 0.1279, 0.4879], ["O", 0.7591, 0.9457, 0.9772], ["O", 0.6872, 0.9633, 0.6951], ["O", 0.3358, 0.157, 0.4922], ["O", 0.4942, 0.9231, 0.6781], ["O", 0.4224, 0.7525, 0.6555], ["O", 0.1652, 0.4544, 0.4047], ["B", 0.4385, 0.1248, 0.7821], ["O", 0.306, 0.9787, 0.1938], ["B", 0.3556, 0.5663, 0.311], ["B", 0.0447, 0.9202, 0.0634], ["B", 0.1424, 0.9631, 0.7268], ["O", 0.4593, 0.2466, 0.4077], ["O", 0.3357, 0.4801, 0.2451], ["O", 0.3872, 0.9797, 0.8975], ["O", 0.95, 0.9693, 0.0244], ["B", 0.2303, 0.4234, 0.6562], ["O", 0.6962, 0.0623, 0.4273], ["O", 0.6011, 0.7956, 0.5783], ["O", 0.6679, 0.9458, 0.2897], ["O", 0.2774, 0.3641, 0.1196], ["O", 0.9939, 0.2032, 0.0302], ["O", 0.0151, 0.6051, 0.5881], ["B", 0.1453, 0.3753, 0.3391], ["O", 0.2843, 0.4301, 0.5552], ["O", 0.6896, 0.1931, 0.5586], ["O", 0.0138, 0.9733, 0.3611], ["B", 0.9397, 0.188, 0.5465], ["B", 0.9601, 0.6203, 0.6916], ["O", 0.4519, 0.2685, 0.6039], ["O", 0.6762, 0.4499, 0.5359], ["B", 0.7501, 0.1298, 0.4938], ["O", 0.4442, 0.5146, 0.8829], ["O", 0.0518, 0.8105, 0.0705], ["O", 0.5506, 0.6149, 0.5249], ["O", 0.1326, 0.2064, 0.1622], ["Y", 0.3744, 0.6025, 0.6088], ["B", 0.5027, 0.8213, 0.6383], ["B", 0.4894, 0.4573, 0.7982], ["O", 0.3779, 0.6615, 0.2783], ["B", 0.2893, 0.0444, 0.2777], ["B", 0.9319, 0.2429, 0.9435], ["B", 0.701, 0.9348, 0.1885], ["B", 0.849, 0.7876, 0.7551], ["O", 0.9637, 0.5398, 0.7581], ["O", 0.8763, 0.6768, 0.9517], ["O", 0.0465, 0.2023, 0.517], ["B", 0.8402, 0.9554, 0.0525], ["B", 0.2554, 0.3401, 0.0172], ["O", 0.7511, 0.2452, 0.7703], ["O", 0.1746, 0.6537, 0.0811], ["B", 0.2263, 0.9251, 0.143], ["O", 0.2055, 0.2768, 0.3292], ["O", 0.1812, 0.3336, 0.6902], ["O", 0.2052, 0.6716, 0.5359], ["O", 0.3338, 0.0855, 0.7547], ["O", 0.8116, 0.951, 0.1576], ["B", 0.6812, 0.6458, 0.0715], ["B", 0.7343, 0.9765, 0.3719], ["O", 0.1069, 0.0642, 0.7115], ["O", 0.0697, 0.3708, 0.2564], ["O", 0.823, 0.2036, 0.9445], ["B", 0.3116, 0.9955, 0.8187], ["O", 0.1362, 0.9762, 0.0939], ["O", 0.1435, 0.9778, 0.5043], ["B", 0.3312, 0.4541, 0.1441], ["B", 0.0921, 0.5838, 0.0416], ["Y", 0.188, 0.1732, 0.6157], ["O", 0.761, 0.7493, 0.8137], ["O", 0.8288, 0.9156, 0.3969], ["O", 0.8656, 0.8941, 0.7491], ["O", 0.1246, 0.5116, 0.9719], ["O", 0.4175, 0.8183, 0.9989], ["O", 0.4922, 0.4894, 0.6989]]}, "run_times": ["r²SCAN and HSE06 on the channel's crystal in our DFT code (8 atoms): 59 s on 16 vCPUs (AMD EPYC).", "melt, quench and vibrations of the glass with PET-MAD, 6 runs (125 atoms): 1,963 to 2,619 s each on 4 vCPUs (AMD EPYC).", "r²SCAN relaxation of the glass in our DFT code, 6 runs (125 atoms): 328 to 1,206 s each on 16 vCPUs (Intel Xeon).", "levels of the glass in our DFT code, once with HSE06 and twice with dielectric-dependent PBE0, 6 runs (125 atoms): 418 to 707 s each on 16 vCPUs (Intel Xeon).", "melt and quench of the insulator on the channel with PET-MAD, 10 runs (325 atoms): 1,484 to 2,326 s each on 16 vCPUs (AMD EPYC, Intel Xeon).", "r²SCAN relaxation of the stack in our DFT code, 10 runs (325 atoms): 506 to 1,696 s each on 16 vCPUs (AMD EPYC, Intel Xeon)."]}